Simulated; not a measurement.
{"formula": "Eu2MgSi2O7", "space_group": "P-42_1m", "property": "Bader charges", "method": {"name": "r²SCAN, with Bader's analysis of the density", "program": "our DFT code", "known_error": "In our tests on over 100 crystals, our DFT code's and VASP's mean charges of an element differed by 0.01 e in the median, and by about 0.3 e at most, in perchlorates, where our DFT code's match a calculation with all the electrons."}, "notes": ["Sites are numbered by element in the order of the structure's list, and are given only where an element's atoms differ by 0.05 e or more.", "A Bader charge is not an oxidation state: in a salt it's usually smaller, and in an alloy it also counts how the atoms share the space.", "Our own script averages the atoms' charges, and gives any maximum of the density on a bond between two like atoms of a non-metal or metalloid to those atoms.", "The remaining notes are on the crystal's structure and ground state.", "r²SCAN can make the volume of a compound of divalent Eu 5% too small.", "r²SCAN puts europium's filled 4f states too high, so the real gap may be much wider than r²SCAN's.", "r²SCAN can choose the wrong magnetic order, or give one to a crystal that really has none."], "caution": "The crystal's structure or ground state is in some doubt; see the notes after the results.", "structure": {"cell": {"a": 7.999, "c": 5.15}, "sites": [["Eu", "4e", 0.1644, 0.6644, 0.4912], ["Mg", "2a", 0, 0, 0], ["Si", "4e", 0.3608, 0.8608, 0.0557], ["O", "2c", 0, 0.5, 0.8395], ["O", "4e", 0.359, 0.859, 0.744], ["O", "8f", 0.0795, 0.1896, 0.801]], "relaxed_in": "r²SCAN", "starting_structure": "a measured one from the Crystallography Open Database"}, "values": {"mean_charges_e": {"Eu": 1.64, "Mg": 1.75, "Si": 3.3, "O": -1.66}, "charges_of_unlike_sites_e": {"O1": -1.71, "O2": -1.63, "O3": -1.67}, "mean_basin_volumes_Å3": {"Eu": 18.8, "Mg": 5.0, "Si": 2.9, "O": 16.6}}, "ground_state": {"method": "r²SCAN", "program": "our DFT code", "energy_above_hull_meV_per_atom": 0, "magnetic_order": "ferromagnetic", "kind_of_order_is_decided_in_this_method": false}, "notes_on_the_results": {"notes": ["The remaining notes are on the crystal's structure and ground state.", "The magnetic order is undecided, since the lowest states are too close to rank with confidence.", "The gap depends on the order: in r²SCAN and on the same k-points, another state, with opposed spins and no net moment, has a gap that is 0.12 eV wider."]}, "run_times": {"this_property": ["Our DFT code, r²SCAN single point with Bader charges (24 atoms, 128 k-points, spin-polarised): 53 s on 16 vCPUs (AMD EPYC)."]}}